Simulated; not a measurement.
{"formula": "Nb3Co4Ga2", "space_group": "P-3m1", "property": "magnetic ground state among collinear orders", "method": {"name": "r²SCAN", "program": "dft", "known_error": "On metals of V to Ni other than oxides and halides in our tests, it told rightly whether a magnet has a net moment or is an antiferromagnet in 82 of 96, made strong magnets' net moments 14% too large on average, and gave moments to 13 of 22 that have no magnetic order. Its competing phases and elements may have used any of our builds. Put on one zero, their energies agreed within 0.13 meV per atom in nine of ten, but about one magnetic run in fifty ended in another state."}, "notes": ["The moments are spins alone, and a site's is that within a sphere whose radius is about 0.4 of its atom's shortest bond.", "A label such as Nb1 counts that element's sites, in the structure's order.", "The polarisation is averaged over about 0.1 eV.", "Moments that are too large can reverse the polarisation's sign, as they do in iron.", "r²SCAN puts the magnetic metals Cr, Fe and Co too low in energy beside many of their compounds, so one that has been made can seem unstable, most of all where that element is among its competing phases.", "In our tests r²SCAN made most magnetic metals' net moments too large, a few by over half. A weak moment can be several times too large, and even a large one may not be real."], "caution": "Some of these results are doubtful; see the notes after them.", "structure": {"cell": {"a": 4.235, "c": 7.928}, "sites": [["Nb", "1a", 0, 0, 0], ["Nb", "2d", "1/3", "2/3", 0.4202], ["Co", "2c", 0, 0, 0.3331], ["Co", "2d", "1/3", "2/3", 0.1007], ["Ga", "2d", "1/3", "2/3", 0.7825]], "relaxed_in": "r²SCAN", "starting_structure": "a calculated one from the Alexandria database"}, "values": {"magnetic_order": "ferromagnetic", "kind_of_order_is_decided_in_this_method": true, "net_moment_μB_per_formula_unit": 4.96, "magnetisation_T": 0.47, "site_moments_μB": {"Nb1": -0.11, "Nb2": 0.1, "Co1": 1.28, "Co2": 1.32}, "spin_polarisation_at_fermi_level_percent": 85, "list_of_orders": [{"order": "parallel spins", "energy_meV_per_magnetic_atom": 0}, {"order": "spins opposed in all of the Co1–Co1 pairs at 2.65 Å and none of the Co2–Co2 pairs at 2.92 Å", "energy_meV_per_magnetic_atom": 8.3}, {"order": "spins opposed in none of the Co1–Co1 pairs at 2.65 Å and all of the Co2–Co2 pairs at 2.92 Å", "energy_meV_per_magnetic_atom": 50}]}, "ground_state": {"method": "r²SCAN", "program": "dft", "energy_above_hull_meV_per_atom": 96}, "notes_on_the_results": {"notes": ["By their coarse meshes of k-points, the list's energies can be several meV off.", "This is the lowest state found from 18 collinear starts. The list's distances and energies, per Co, are from rougher runs with fewer k-points, on the structure relaxed from parallel spins. With the two compared states relaxed and with the full k-points, the best other state lies 6.2 meV per Co higher. The list leaves out further states, from +60 up."]}}